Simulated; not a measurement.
{"formula": "ScSeS", "space_group": "P-1", "property": "phonon spectrum", "method": {"name": "harmonic phonons by finite displacements in r²SCAN", "program": "The DFT code for the forces and phonopy 4.13 for the interpolation, with our own scripts for the force constants and sums", "known_error": "In our tests of r²SCAN on insulators without moments, the highest optical frequency at Γ, without any longitudinal shift, was typically 1.3% from the measured one (91 crystals) and the entropy at 298 K 1.2% (62), with nine in ten within about 6 and 4%, but one soft polar mode was 30% too low."}, "notes": ["The force constants are from frozen waves at 8 distinct wavevectors, on a superlattice that is at least 7 Å across.", "The LO–TO splitting is from Born charges and ε∞ found by perturbation theory with r²SCAN.", "The optical frequencies at Γ are without the shift of the longitudinal modes.", "The sums over the modes are given whether or not the crystal survives to each temperature, and leave out anharmonicity and thermal expansion.", "An instability between the calculated wavevectors could be missed, as could a weak one to a uniform strain.", "The Debye temperature is that of a Debye spectrum with the same mean frequency, and can lie far from the usual one, which rests on the sound waves.", "The dispersion's lines are in the reciprocal axes of the conventional cell, and run from Γ up to the wave that doubles the primitive cell. A point with * is interpolated, which is least sure for the lowest branches, and can make a real mode imaginary. At ζ = 0 the longitudinal modes have their shift for that direction. On a superlattice under 10 Å across, a low mode with * can be off by half or more, as one was in our test of HfVGe. Here the interpolation may well make the lowest modes too soft.", "Wavevectors q are in the reciprocal axes of the conventional cell.", "The remaining notes are on the crystal's structure and ground state.", "The gap in r²SCAN is typically 20 to 30% too narrow, by our tests."], "caution": "Some of these results are doubtful; see the notes after them.", "values": {"has_imaginary_modes": false, "highest_frequency_cm-1": 360, "optical_frequencies_at_gamma_cm-1": [87, 88, 115, 122, 126, 160, 174, 221, 231, 263, 268, 275, 292, 293, 302], "highest_longitudinal_frequency_at_gamma_cm-1": 358, "frequencies_at_zone_boundary_cm-1": {"q = (0, 0, 1/2)": [52, 60, 68, 69, 113, 115, 120, 120, 163, 164, 219, 230, 263, 271, 274, 294, 302, 360], "q = (0, 1/2, 0)": [58, 60, 76, 102, 103, 125, 129, 161, 174, 195, 206, 266, 268, 271, 288, 295, 298, 329], "q = (0, 1/2, 1/2)": [58, 76, 81, 103, 106, 121, 135, 162, 182, 186, 196, 263, 267, 273, 286, 294, 301, 328], "q = (1/2, 0, 1/2)": [70, 91, 93, 99, 108, 125, 140, 149, 154, 190, 216, 251, 266, 270, 282, 282, 285, 312], "q = (1/2, 0, 0)": [71, 86, 91, 96, 105, 132, 136, 156, 164, 177, 205, 254, 265, 270, 280, 281, 296, 314], "q = (1/2, 1/2, 1/2)": [81, 100, 101, 116, 118, 142, 158, 165, 186, 206, 212, 220, 228, 273, 292, 297, 315, 324], "q = (1/2, 1/2, 0)": [83, 92, 101, 109, 116, 147, 147, 163, 170, 210, 218, 227, 228, 268, 286, 316, 319, 321]}, "dispersion_cm-1": {"(ζ, 0, 0)": {"ζ = 0": [0, 0, 0, 88, 98, 115, 122, 131, 160, 175, 221, 233, 268, 275, 289, 293, 302, 357], "ζ = 1/8*": [19, 31, 48, 92, 100, 117, 122, 132, 168, 173, 219, 234, 268, 277, 287, 288, 300, 353], "ζ = 1/4*": [43, 55, 81, 99, 106, 121, 127, 137, 163, 189, 212, 239, 268, 276, 278, 286, 294, 342], "ζ = 3/8*": [67, 69, 92, 102, 103, 129, 135, 150, 158, 193, 202, 247, 266, 273, 276, 286, 291, 326], "ζ = 1/2": [71, 86, 91, 96, 105, 132, 136, 156, 164, 177, 205, 254, 265, 270, 280, 281, 296, 314]}, "(0, ζ, 0)": {"ζ = 0": [0, 0, 0, 88, 88, 115, 122, 126, 160, 176, 221, 261, 268, 275, 284, 293, 302, 310], "ζ = 1/8*": [15, 26, 48, 86, 91, 115, 125, 132, 159, 181, 216, 262, 269, 275, 282, 297, 300, 314], "ζ = 1/4*": [31, 49, 78, 85, 101, 113, 133, 143, 162, 190, 208, 263, 270, 273, 280, 296, 305, 320], "ζ = 3/8*": [46, 64, 75, 96, 106, 118, 133, 156, 174, 186, 209, 264, 270, 271, 283, 296, 303, 326], "ζ = 1/2": [58, 60, 76, 102, 103, 125, 129, 161, 174, 195, 206, 266, 268, 271, 288, 295, 298, 329]}, "(0, 0, ζ)": {"ζ = 0": [0, 0, 0, 87, 88, 115, 122, 127, 160, 197, 221, 232, 263, 268, 275, 293, 302, 356], "ζ = 1/8*": [15, 18, 36, 83, 90, 115, 117, 130, 160, 193, 220, 232, 263, 268, 275, 293, 302, 357], "ζ = 1/4*": [30, 36, 68, 78, 88, 113, 116, 132, 161, 183, 219, 232, 263, 269, 275, 293, 302, 358], "ζ = 3/8*": [43, 52, 69, 80, 98, 113, 118, 128, 162, 171, 219, 231, 263, 270, 274, 294, 302, 359], "ζ = 1/2": [52, 60, 68, 69, 113, 115, 120, 120, 163, 164, 219, 230, 263, 271, 274, 294, 302, 360]}}, "density_of_states": {"bin_width_cm-1": 20, "percent_of_modes": [0, 1, 3, 6, 10, 10, 7, 6, 7, 6, 5, 3, 5, 11, 10, 6, 4, 1]}, "mean_frequency_cm-1": 189, "mean_frequency_by_element_cm-1": {"Sc": 192, "Se": 132, "S": 242}, "debye_temperature_of_the_mean_frequency_K": 362, "widest_gap_cm-1": 0, "zero_point_energy_meV_per_atom": 35.1, "vibrational_free_energy_meV_per_atom": {"50 K": 35, "100 K": 31, "200 K": 14, "298 K": -14, "600 K": -141, "1000 K": -369}, "vibrational_entropy_J_per_K_mol_atoms": {"50 K": 3.1, "100 K": 10.2, "200 K": 22.7, "298 K": 31.5, "600 K": 48.2, "1000 K": 60.8}, "isochoric_heat_capacity_J_per_K_mol_atoms": {"50 K": 6.3, "100 K": 14.3, "200 K": 21.0, "298 K": 23.0, "600 K": 24.4, "1000 K": 24.8}, "isochoric_specific_heat_at_298_K_J_per_g_K": 0.443, "mean_on_site_force_constant_N_per_m": {"Sc": 113, "Se": 105, "S": 120}, "rms_displacement_along_one_axis_at_298_K_Å": null, "rms_displacement_along_one_axis_at_0_K_Å": null, "rms_displacement_by_axis_at_298_K_Å": null}, "structure": {"cell": {"a": 3.892, "b": 5.166, "c": 6.981, "alpha": 70.28, "beta": 77.33, "gamma": 87.69}, "sites": [["Sc", "2i", 0.2078, 0.1741, 0.1787], ["Se", "2i", 0.3939, 0.7741, 0.5253], ["S", "2i", 0.2039, 0.7188, 0.0767]], "relaxed_in": "r²SCAN", "starting_structure": "a calculated one from the Alexandria database"}, "ground_state": {"method": "r²SCAN", "program": "dft", "energy_above_hull_meV_per_atom": 67, "magnetic_order": "none"}, "notes_on_the_results": {"notes": ["No mode is imaginary at the wavevectors that were calculated. Between them the interpolation dips to 4i cm⁻¹ in a few modes, which is probably its own error.", "The zone's boundary is listed only where a wave doubles the cell. The softest mode there has 54% of its kinetic energy on Sc, 35% on S and 11% on Se.", "The spectrum has no gap wider than 6 cm⁻¹.", "The displacements are unsettled and may be far off, and the sums at 50 to 200 K are less sure than the rest, since they rest on the longest waves, which the interpolation makes too soft."]}, "run_times": {"this_property": ["r²SCAN single point, 19 runs (6 atoms, 240 k-points): 20 to 27 s each on 4 vCPUs (AMD EPYC), summing to 7.5 min.", "r²SCAN single point, 63 runs (12 atoms, 120 k-points): 11 to 23 s each on 16 vCPUs (AMD EPYC), summing to 15 min.", "r²SCAN DFPT permittivity and Born charges with their ground state (6 atoms, 200 k-points, 693-point k-mesh for the density and further k-points of its own for the field's response): 1.9 min on 16 vCPUs (AMD EPYC).", "phonopy, phonon spectrum and thermal properties from given force constants (6 atoms): 2 s on 4 vCPUs (Intel Xeon).", "phonopy, phonon density of states from given force constants (6 atoms): 2 s on 4 vCPUs (Intel Xeon).", "phonopy, phonon dispersion from given force constants (6 atoms): 1 s on 4 vCPUs (Intel Xeon).", "Together these used 5.1 vCPU-hours."]}}